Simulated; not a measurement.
{"formula": "LaRhGa", "space_group": "P4/nmm", "property": "electric field gradients and quadrupole couplings", "method": {"name": "r²SCAN", "program": "dft", "known_error": "In our tests on 74 crystals, 83 quadrupole couplings of various elements lay typically 10% from the measured ones, and within 25% four times in five, though small ones can be far off."}, "notes": ["The gradients are for atoms at rest. Vzz is the tensor's principal value of largest size. A coupling is the size of eQVzz/h, for the isotope's tabulated quadrupole moment Q (Stone, IAEA, INDC(NDS)-0833, 2021)."], "caution": "Some of these results are doubtful; see the notes after them.", "values": {"sites": {"La": {"Vzz_1e21_V_per_m2": -5.31, "asymmetry": 0.0, "isotope": "139La", "quadrupole_coupling_size_MHz": 26.4, "highest_NQR_line_MHz": 5.66}, "Rh": {"Vzz_1e21_V_per_m2": 1.78, "asymmetry": 0.0}, "Ga": {"Vzz_1e21_V_per_m2": -2.42, "asymmetry": 0.0, "Vzz_axis": "along c", "isotope": "69Ga", "quadrupole_coupling_size_MHz": 9.99, "highest_NQR_line_MHz": 4.99}}}, "structure": {"origin_choice": 2, "cell": {"a": 4.333, "c": 7.193}, "sites": [["La", "2c", 0.25, 0.25, 0.3079], ["Rh", "2a", 0.75, 0.25, 0], ["Ga", "2c", 0.25, 0.25, 0.8143]], "relaxed_in": "r²SCAN", "starting_structure": "a calculated one from the Alexandria database"}, "ground_state": {"method": "r²SCAN", "program": "dft", "energy_above_hull_meV_per_atom": 44, "magnetic_order": "none"}, "notes_on_the_results": {"notes": ["By Löwdin's projections, Ga's p orbital along the axis of Vzz holds 0.88 electrons, and the two across it 0.72 each on average. These counts move charge from anions to cations, so they compare only between sites with like neighbours, and to about 0.03 electron. In our tests an imbalance of under 0.2 electron followed the gradient poorly.", "At La and Rh, a coarser mesh of k-points may change the gradient by up to a quarter, or by 0.04 × 10²¹ V/m² where it is small.", "The remaining notes are on the crystal's structure and ground state.", "The crystal lies 44 meV per atom above another structure of this formula, one built by analogy with a form of CeRhGa, in space group Pnma."]}, "run_times": {"this_property": ["r²SCAN single point with electric field gradients (6 atoms, 2,904 k-points): 25 s on 16 vCPUs (Intel Xeon).", "r²SCAN single point with electric field gradients (6 atoms, 1,440 k-points): 31 s on 4 vCPUs (Intel Xeon).", "r²SCAN single point (6 atoms, 640 k-points): 27 s on 4 vCPUs (Intel Xeon).", "Together these used 11 vCPU-minutes."]}}